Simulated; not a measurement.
{"formula": "Sr2CaP4", "space_group": "Fdd2", "property": "phonon spectrum", "method": {"name": "harmonic phonons by finite displacements in r²SCAN+rVV10", "program": "The DFT code for the forces and phonopy 4.13 for the interpolation, with our own scripts for the force constants and sums", "known_error": "In our tests of r²SCAN on insulators without moments, the highest optical frequency at Γ, without any longitudinal shift, was typically 1.3% from the measured one (91 crystals) and the entropy at 298 K 1.2% (62), with nine in ten within about 6 and 4%, but one soft polar mode was 30% too low."}, "notes": ["The force constants are from frozen waves at 5 distinct wavevectors, on a superlattice that is at least 11 Å across.", "The LO–TO splitting is from Born charges and ε∞ found by perturbation theory with r²SCAN.", "The optical frequencies at Γ are without the shift of the longitudinal modes.", "The sums over the modes are given whether or not the crystal survives to each temperature, and leave out anharmonicity and thermal expansion.", "An instability between the calculated wavevectors could be missed, as could a weak one to a uniform strain.", "The Debye temperature is that of a Debye spectrum with the same mean frequency, and can lie far from the usual one, which rests on the sound waves.", "The dispersion's lines are in the reciprocal axes of the conventional cell, and run from Γ up to the wave that doubles the primitive cell. A point with * is interpolated, which is least sure for the lowest branches, and can make a real mode imaginary. At ζ = 0 the longitudinal modes have their shift for that direction.", "Wavevectors q are in the reciprocal axes of the conventional cell. After ≡ comes the shortest equivalent one."], "caution": "The crystal's structure or ground state is in some doubt; see the notes after the results.", "values": {"has_imaginary_modes": false, "highest_frequency_cm-1": 412, "optical_frequencies_at_gamma_cm-1": [79, 87, 88, 100, 103, 107, 110, 120, 124, 124, 137, 140, 142, 146, 160, 163, 166, 190, 192, 193, 196, 205, 207, 211, 214, 228, 231, 235, 237, 251, 254, 258, 260, 348, 350, 394, 401, 404, 407], "highest_longitudinal_frequency_at_gamma_cm-1": 411, "frequencies_at_zone_boundary_cm-1": {"q = (0, 1, 0)": [54, 54, 57, 57, 85, 85, 101, 101, 111, 111, 117, 117, 126, 126, 140, 140, 154, 154, 159, 159, 197, 197, 200, 200, 210, 210, 214, 214, 230, 230, 245, 245, 252, 252, 260, 260, 349, 349, 401, 401, 406, 406], "q = (1, 0, 0)": [60, 60, 69, 69, 91, 91, 98, 98, 111, 111, 113, 113, 128, 128, 140, 140, 153, 153, 163, 163, 191, 191, 198, 198, 203, 203, 225, 225, 230, 230, 237, 237, 250, 250, 262, 262, 349, 349, 400, 400, 409, 409], "q = (0, 0, 1) ≡ (1, 1, 0)": [65, 65, 79, 79, 86, 86, 93, 93, 104, 104, 122, 122, 136, 136, 137, 137, 146, 146, 162, 162, 194, 194, 198, 198, 207, 207, 221, 221, 232, 232, 236, 236, 254, 254, 257, 257, 348, 348, 399, 399, 410, 410], "q = (1/2, 1/2, 1/2)": [70, 72, 73, 80, 98, 99, 101, 108, 112, 117, 125, 127, 130, 138, 146, 146, 154, 157, 164, 171, 179, 186, 192, 195, 204, 208, 212, 217, 230, 232, 235, 237, 248, 254, 258, 261, 348, 349, 397, 399, 406, 411]}, "dispersion_cm-1": {"(ζ, 0, 0)": {"ζ = 0": [0, 0, 0, 79, 88, 92, 100, 103, 107, 110, 120, 123, 126, 137, 140, 142, 155, 160, 164, 166, 192, 193, 196, 196, 205, 207, 214, 228, 228, 231, 235, 243, 251, 256, 258, 260, 348, 350, 394, 404, 407, 411], "ζ = 1/2*": [35, 35, 62, 79, 85, 91, 96, 99, 103, 104, 120, 126, 127, 133, 142, 145, 153, 158, 162, 162, 192, 195, 196, 198, 202, 206, 219, 227, 229, 230, 235, 241, 250, 253, 260, 261, 348, 349, 396, 405, 406, 411], "ζ = 1": [60, 60, 69, 69, 91, 91, 98, 98, 111, 111, 113, 113, 128, 128, 140, 140, 153, 153, 163, 163, 191, 191, 198, 198, 203, 203, 225, 225, 230, 230, 237, 237, 250, 250, 262, 262, 349, 349, 400, 400, 409, 409]}, "(0, ζ, 0)": {"ζ = 0": [0, 0, 0, 79, 87, 98, 100, 103, 107, 110, 120, 124, 124, 137, 142, 145, 146, 160, 163, 167, 190, 192, 196, 205, 207, 211, 211, 215, 228, 231, 237, 251, 254, 256, 258, 262, 348, 350, 400, 401, 404, 407], "ζ = 1/2*": [30, 30, 45, 72, 84, 89, 99, 103, 111, 113, 120, 125, 126, 131, 140, 142, 147, 154, 162, 164, 194, 195, 200, 202, 205, 212, 213, 215, 229, 231, 239, 250, 252, 256, 257, 262, 348, 349, 400, 401, 404, 407], "ζ = 1": [54, 54, 57, 57, 85, 85, 101, 101, 111, 111, 117, 117, 126, 126, 140, 140, 154, 154, 159, 159, 197, 197, 200, 200, 210, 210, 214, 214, 230, 230, 245, 245, 252, 252, 260, 260, 349, 349, 401, 401, 406, 406]}, "(0, 0, ζ)": {"ζ = 0": [0, 0, 0, 79, 87, 88, 100, 103, 107, 110, 121, 123, 124, 137, 140, 146, 148, 160, 163, 166, 190, 192, 193, 196, 205, 207, 211, 214, 231, 235, 237, 251, 254, 258, 260, 276, 348, 351, 394, 401, 404, 411], "ζ = 1/2*": [66, 70, 78, 84, 96, 98, 105, 106, 108, 113, 124, 130, 131, 139, 143, 146, 156, 158, 160, 174, 178, 188, 189, 194, 203, 211, 213, 214, 230, 232, 236, 237, 247, 256, 257, 259, 348, 349, 396, 400, 405, 411], "ζ = 1": [65, 65, 79, 79, 86, 86, 93, 93, 104, 104, 122, 122, 136, 136, 137, 137, 146, 146, 162, 162, 194, 194, 198, 198, 207, 207, 221, 221, 232, 232, 236, 236, 254, 254, 257, 257, 348, 348, 399, 399, 410, 410]}}, "density_of_states": {"bin_width_cm-1": 25, "percent_of_modes": [0, 1, 5, 9, 12, 11, 9, 9, 10, 11, 8, 0, 0, 5, 0, 4, 6]}, "mean_frequency_cm-1": 195, "mean_frequency_by_element_cm-1": {"Sr": 122, "Ca": 160, "P": 240}, "debye_temperature_of_the_mean_frequency_K": 374, "widest_gap_cm-1": 72, "branch_groups": [{"branches": 36, "range_cm-1": [0, 276], "kinetic_energy_percent": {"P": 50, "Sr": 33, "Ca": 17}}, {"branches": 2, "range_cm-1": [348, 351], "kinetic_energy_percent": {"P": 98}}, {"branches": 4, "range_cm-1": [394, 412], "kinetic_energy_percent": {"P": 99}}], "zero_point_energy_meV_per_atom": 36.3, "vibrational_free_energy_meV_per_atom": {"50 K": 36, "100 K": 33, "200 K": 16, "298 K": -11, "600 K": -136, "1000 K": -360}, "vibrational_entropy_J_per_K_mol_atoms": {"50 K": 2.7, "100 K": 9.6, "200 K": 22.0, "298 K": 30.7, "600 K": 47.4, "1000 K": 59.9}, "isochoric_heat_capacity_J_per_K_mol_atoms": {"50 K": 6.0, "100 K": 14.2, "200 K": 20.8, "298 K": 22.9, "600 K": 24.4, "1000 K": 24.7}, "isochoric_specific_heat_at_298_K_J_per_g_K": 0.472, "mean_on_site_force_constant_N_per_m": {"Sr": 88, "Ca": 70, "P": 122}, "rms_displacement_along_one_axis_at_298_K_Å": {"Sr": 0.095, "Ca": 0.117, "P": 0.095}, "rms_displacement_along_one_axis_at_0_K_Å": {"Sr": 0.043, "Ca": 0.057, "P": 0.053}, "rms_displacement_by_axis_at_298_K_Å": {"Sr": {"a": 0.094, "b": 0.091, "c": 0.1}, "Ca": {"a": 0.11, "b": 0.147, "c": 0.088}, "P": {"a": 0.095, "b": 0.098, "c": 0.092}}}, "structure": {"cell": {"a": 14.197, "b": 17.255, "c": 5.632}, "sites": [["Sr", "16b", 0.0023, 0.1688, 0], ["Ca", "8a", 0, 0, 0.4885], ["P", "16b", 0.0799, 0.4991, 0.4914], ["P", "16b", 0.0958, 0.1724, 0.5006]], "relaxed_in": "r²SCAN+rVV10", "starting_structure": "a calculated one, made by putting other elements into a structure from the Materials Project or the Crystallography Open Database and relaxing it with the learned potential PET-OMat"}, "ground_state": {"method": "r²SCAN+rVV10", "program": "dft", "energy_above_hull_meV_per_atom": 14, "magnetic_order": "none"}, "notes_on_the_results": {"notes": ["The zone's boundary is listed only where a wave doubles the cell. The softest mode there has 53% of its kinetic energy on Sr, 35% on P and 12% on Ca.", "The remaining notes are on the crystal's structure and ground state.", "At its size, the gap in r²SCAN+rVV10 is typically 20 to 40% too narrow, by our tests, and can be under half the real one."]}, "run_times": {"this_property": ["r²SCAN+rVV10 single point (14 atoms, 96 k-points): 35 s on 4 vCPUs (AMD EPYC).", "r²SCAN+rVV10 single point, 99 runs: from 11 s (14 atoms, 96 k-points) to 36 s (28 atoms, 48 k-points) on 16 vCPUs (AMD EPYC), summing to 37 min.", "r²SCAN DFPT permittivity and Born charges with their ground state (14 atoms, 81 k-points, further k-points of its own for the field's response): 29 s on 16 vCPUs (AMD EPYC).", "phonopy, phonon spectrum and thermal properties from given force constants (14 atoms): 4 s on 4 vCPUs (AMD EPYC).", "phonopy, phonon density of states from given force constants (14 atoms): 3 s on 4 vCPUs (AMD EPYC).", "phonopy, phonon dispersion from given force constants (14 atoms): 1 s on 4 vCPUs (AMD EPYC).", "Together these used 10 vCPU-hours."]}}